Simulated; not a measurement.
{"formula": "Cu2O(SeO3)", "space_group": "P2_13", "property": "effective masses", "method": {"name": "r²SCAN without spin–orbit coupling or phonons, as the bare bands' conductivity masses, averaged over each edge's carriers at 300 K", "program": "The DFT code and BoltzTraP2 26.3.1"}, "notes": ["The distance to the next band is the least at one k-point, among the states within 0.1 eV of the edge.", "A density-of-states mass is that of one band with both spins which would hold as many carriers.", "The moments are held in their order, which a real crystal may have lost at 300 K. Another order, even of nearly the same energy, can halve or double a heavy mass.", "Values are capped at 50 mₑ. A heavier mass is only rough, and the interpolation's noise can make it far too light.", "Coordinates of k are in the reciprocal axes of the conventional cell.", "The remaining notes are on the crystal's structure and ground state.", "A real form can lie above another if it is made at high pressure or temperature. DFT can also misrank two forms, as r²SCAN puts rutile above anatase, and hcp Co above bcc.", "r²SCAN binds monovalent Cu in oxides too weakly against divalent Cu and the metal, by about 0.1 eV for each Cu atom in our test against measurement. So it makes Cu₂O unstable against CuO and Cu, though the real one is stable.", "r²SCAN can choose the wrong magnetic order, or give one to a crystal that really has none."], "caution": "Some of these results are doubtful; see the notes after them.", "structure": {"cell": {"a": 8.927}, "sites": [["Cu", "4a", 0.3641, 0.3641, 0.3641], ["Cu", "12b", 0.1173, 0.3768, 0.1263], ["Se", "4a", 0.0388, 0.0388, 0.0388], ["Se", "4a", 0.7917, 0.7917, 0.7917], ["O", "4a", 0.2396, 0.2396, 0.2396], ["O", "4a", 0.4872, 0.4872, 0.4872], ["O", "12b", 0.0176, 0.2832, 0.7317], ["O", "12b", 0.0199, 0.7194, 0.438]], "relaxed_in": "r²SCAN", "starting_structure": "a calculated one from the Materials Project"}, "values": {"electron_mass_mₑ": "over 50", "electron_density_of_states_mass_mₑ": 18, "effective_density_of_conduction_states_at_300_K_per_cm3": 2e+21, "conduction_bottom_at": "near k = (0.13, 0.13, 0.13)", "distance_to_the_next_conduction_band_of_its_spin_eV": 0.0, "distance_to_the_conduction_bottom_of_the_other_spin_eV": 0.06, "hole_mass_mₑ": 15, "hole_density_of_states_mass_mₑ": 13, "effective_density_of_valence_states_at_300_K_per_cm3": 1.2e+21, "valence_top_at": "near k = (0.13, 0.13, 0.13)", "distance_to_the_next_valence_band_of_its_spin_eV": 0.0, "distance_to_the_valence_top_of_the_other_spin_eV": 0.22}, "ground_state": {"method": "r²SCAN", "program": "dft", "energy_above_hull_meV_per_atom": 8, "magnetic_order": "ferrimagnetic"}, "notes_on_the_results": {"notes": ["Electrons, whose edge lies at a point near k = (0.13, 0.13, 0.13): 60 mₑ in all directions. Their density-of-states mass, that of one band with both spins which would hold as many carriers as all their valleys do, is 18.4 mₑ. At the edge's own wavevector, the next band of its spin lies 0.02 eV higher. Among the states within 0.1 eV of the edge, that vertical distance falls to zero. The other spin's edge lies about 0.06 eV higher.", "The gap of these bands, 1.29 eV, is well under HSE06's, 3.64, but HSE06 can overstate the gaps of such compounds, so either may be the nearer.", "The remaining notes are on the crystal's structure and ground state.", "The crystal lies 8 meV per atom above another structure of this formula, one from the Materials Project in space group P2_1/c.", "Without a U, the gap in r²SCAN of a compound with moments on an open d shell can be several times too narrow."], "on_the_method": {"known_error": "We have no test on magnets or on bands as narrow as its electrons' and holes', whose masses depend strongly on the functional, and whose real carriers often hop as small polarons."}}, "run_times": {"this_property": ["r²SCAN single point with band energies, 8 runs (56 atoms, 54 k-points, spin-polarised): from 38 s (bands at 2 k-points) to 8.3 min (bands at 160 k-points) on 16 vCPUs (AMD EPYC), summing to 40 min.", "BoltzTraP2, band interpolation and Boltzmann transport (56 atoms, 39 bands, 157 irreducible k-points): 7 s on 4 vCPUs (Intel Xeon).", "Together these used 11 vCPU-hours."]}}